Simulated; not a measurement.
{"formula": "YHf2Ni9", "space_group": "R-3m", "property": "magnetic moments under pressure", "method": {"name": "r²SCAN, from cells of slightly less and more volume with the shape and atoms relaxed, at 0 K", "program": "dft", "known_error": "In our tests of r²SCAN on three strongly magnetic metals, the net moment's fall with pressure was within 12% of the measured one in two of them, but three times too small in YFe₂, and in 29 crystals whose d ln m/d ln V was 1 or more, another meta-GGA found no magnetic order in half, and typically differed by a factor of two in the rest."}, "notes": ["The values leave out spin–orbit coupling."], "caution": "The crystal's structure or ground state is in some doubt; see the notes after the results.", "values": {"log_moment_slope_with_log_volume": 3.66, "hydrostatic_bulk_modulus_GPa": 182}, "structure": {"cell": {"a": 4.836, "c": 23.514}, "sites": [["Y", "3a", 0, 0, 0], ["Hf", "6c", 0, 0, 0.14], ["Ni", "3b", 0, 0, 0.5], ["Ni", "6c", 0, 0, 0.3338], ["Ni", "18h", 0.1642, 0.8358, 0.2478]], "relaxed_in": "r²SCAN", "starting_structure": "a calculated one from the Alexandria database"}, "ground_state": {"method": "r²SCAN", "program": "dft", "energy_above_hull_meV_per_atom": 40, "magnetic_order": "ferromagnetic", "kind_of_order_is_decided_in_this_method": false}, "notes_on_the_results": {"notes": ["With 2% less and more volume (steps of 0.02 in ln V), and the shape and atoms relaxed, in the same magnetic order, the pressure changes by +3.81 and −3.48 GPa, which is a bulk modulus of 182 GPa. Each 1% of volume changes a by 0.34% and c by 0.33%.", "The integral of the spin density's size, which is 0.11 μB per atom, changes by −7.07% when squeezed and by +7.55% when stretched, so d ln m/d ln V is 3.66. The net moment changes by −0.032 and +0.033 μB per formula unit.", "The remaining notes are on the crystal's structure and ground state.", "The magnetic order is undecided, since the lowest states are too close to rank with confidence. DFT often gives a metal weak moments that the real one lacks, so this one's may not be real."]}, "run_times": {"this_property": ["r²SCAN relaxation in a fixed cell, 5 runs (12 atoms, 500 k-points, spin-polarised): from 29 s to 70 s (both of those: 3 steps) on 16 vCPUs (Intel Xeon), summing to 3.4 min."]}}